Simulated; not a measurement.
{"formula": "Sr2CeZrO6", "space_group": "P2_1/c", "property": "effective masses", "method": {"name": "r²SCAN without spin–orbit coupling or phonons, as the bare bands' conductivity masses, averaged over each edge's carriers at 300 K", "program": "The DFT code and BoltzTraP2 26.3.1"}, "notes": ["A carrier's mass is the harmonic mean over directions.", "The distance to the next band is the least at one k-point, among the states within 0.1 eV of the edge.", "Values are capped at 50 mₑ. A heavier mass is only rough, and the interpolation's noise can make it far too light.", "Coordinates of k are in the reciprocal axes of the conventional cell.", "The remaining notes are on the crystal's structure and ground state.", "The gap in r²SCAN is typically 20 to 30% too narrow, by our tests."], "caution": "Some of these results are doubtful; see the notes after them.", "values": {"electron_mass_mₑ": "over 50", "electron_masses_by_direction_mₑ": {"at 7° from [10−1]": "over 50", "across that direction": "over 50"}, "electron_density_of_states_mass_mₑ": 49, "effective_density_of_conduction_states_at_300_K_per_cm3": 8.6e+21, "conduction_bottom_at": "zone-boundary point k = (0.5, 0, 0)", "distance_to_the_next_conduction_band_eV": 0.0, "hole_mass_mₑ": 4.9, "hole_masses_by_direction_mₑ": {"at 5° from the normal to the ab plane": 4.0, "along b": 5.6, "at 5° from a": 5.6}, "hole_density_of_states_mass_mₑ": 15, "effective_density_of_valence_states_at_300_K_per_cm3": 1.5e+21, "valence_top_at": "near k = (0.13, 0, 0.24)", "distance_to_the_next_valence_band_eV": 0.0}, "structure": {"cell": {"a": 5.901, "b": 6.015, "c": 10.251, "beta": 124.98}, "sites": [["Sr", "4e", 0.2606, 0.0423, 0.7496], ["Ce", "2a", 0, 0, 0], ["Zr", "2d", 0.5, 0, 0.5], ["O", "4e", 0.165, 0.0329, 0.2587], ["O", "4e", 0.2636, 0.6993, 0.0488], ["O", "4e", 0.3543, 0.2146, 0.0515]], "relaxed_in": "r²SCAN", "starting_structure": "a calculated one from the Alexandria database"}, "ground_state": {"method": "r²SCAN", "program": "dft", "energy_above_hull_meV_per_atom": 23, "magnetic_order": "none"}, "notes_on_the_results": {"notes": ["The conduction band comes within 0.02 eV of its bottom at a point near k = (0.45, 0.01, −0.61) too.", "Electrons, whose edge lies at the zone-boundary point k = (0.5, 0, 0): 660 mₑ at 7° from [10−1] and 2000 across that direction, with a harmonic mean of 1200. Their band comes within 0.02 eV of that edge at a point near k = (0.45, 0.01, −0.61), where the gap counts as direct. Their density-of-states mass, with all bands and valleys, is 48.9 mₑ. At the edge's own wavevector, the next band lies 0.01 eV higher. Among the states within 0.1 eV of the edge, that vertical distance falls to zero.", "The valence band comes within 0.02 eV of its top at a point near k = (0.45, 0.01, −0.61) too.", "The conduction band may be cerium's 4f, which r²SCAN misplaces."], "on_the_method": {"known_error": "We have no test on bands as narrow as its electrons' and holes', whose masses depend strongly on the functional, and whose real carriers often hop as small polarons."}}, "run_times": {"this_property": ["r²SCAN single point with band energies, 6 runs (20 atoms, 36 k-points): from 18 s (bands at 162 k-points) to 41 s (bands at 320 k-points) on 16 vCPUs (Intel Xeon), summing to 2.8 min.", "r²SCAN single point with band energies (20 atoms, 36 k-points, bands at 1 k-point): 16 s on 4 vCPUs (Intel Xeon).", "BoltzTraP2, band interpolation and Boltzmann transport (20 atoms, 19 bands, 745 irreducible k-points): 35 s on 4 vCPUs (AMD EPYC).", "Together these used 49 vCPU-minutes."]}}